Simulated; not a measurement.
{"formula": "Fr2PdBr5", "space_group": "P4/mmm", "property": "electric field gradients and quadrupole couplings", "method": {"name": "r²SCAN+rVV10", "program": "dft", "known_error": "In our tests on 74 crystals, none a known magnet or with a U, 83 quadrupole couplings lay typically 10% from the measured ones, but small ones can be far off, and in four salts with nearly degenerate d orbitals Fe's Mössbauer splittings were mostly 1.6 to 3 times too large."}, "notes": ["The gradients are for atoms at rest. Vzz is the tensor's principal value of largest size. A coupling is the size of eQVzz/h, for the isotope's tabulated quadrupole moment Q (Stone, IAEA, INDC(NDS)-0833, 2021). A site's number counts its element's sites in the structure's order.", "We haven't compared a gradient at Fr with measurement, so the known error doesn't cover it.", "The gradients are those of the magnetic state, whose order, uneven filling of the orbitals or slight distortion can give a site a gradient or an asymmetry that the structure's symmetry forbids. Where it makes a site's atoms differ, the largest is given. An NQR line leaves out the hyperfine field of that order, which would split it.", "The values leave out spin–orbit coupling.", "The remaining notes are on the crystal's structure and ground state.", "Nearly all the compounds of Fr from which the hull is built are copies of like elements' compounds, so a missing competing phase is likelier than usual.", "r²SCAN+rVV10 can choose the wrong magnetic order, or give one to a crystal that really has none."], "caution": "The crystal's structure or ground state is in some doubt; see the notes after the results.", "structure": {"cell": {"a": 7.515, "c": 5.362}, "sites": [["Fr", "2e", 0, 0.5, 0.5], ["Pd", "1a", 0, 0, 0], ["Br", "1b", 0, 0, 0.5], ["Br", "4j", 0.2345, 0.2345, 0]], "relaxed_in": "r²SCAN+rVV10", "starting_structure": "a guess, made by putting other elements into another crystal's structure, with its cell estimated from like compounds, by learned potentials and a fit to DFT's volumes"}, "values": {"sites": {"Fr": {"Vzz_1e21_V_per_m2": 17.0, "asymmetry": 0.12}, "Pd": {"Vzz_1e21_V_per_m2": null}, "Br1": {"Vzz_1e21_V_per_m2": 54.3, "asymmetry": 0.0, "Vzz_axis": "along c (towards a neighbouring Pd)", "isotope": "79Br", "quadrupole_coupling_size_MHz": 405, "highest_NQR_line_MHz": 203}, "Br2": {"Vzz_1e21_V_per_m2": 46.8, "asymmetry": 0.1, "Vzz_axis": "at right angles to c (towards a neighbouring Pd)", "isotope": "79Br", "quadrupole_coupling_size_MHz": 349, "highest_NQR_line_MHz": 175}}}, "ground_state": {"method": "r²SCAN+rVV10", "program": "dft", "energy_above_hull_meV_per_atom": 0, "magnetic_order": "antiferromagnetic"}, "notes_on_the_results": {"notes": ["In 10²¹ V/m², Vzz comes out as −7.52 (asymmetry 0.01) at Pd. That isn't given as a value, since it's what is left of large parts that cancel, on which our codes have disagreed.", "By Löwdin's projections, Br1's p orbital along the axis of Vzz holds 1.52 electrons, and the two across it 1.96 each on average; Br2's p orbital along the axis of Vzz holds 1.55 electrons, and the two across it 1.96 each on average. These counts move charge from anions to cations, so they compare only between sites with like neighbours, and to about 0.03 electron. In our tests such counts followed large changes of a gradient, but not always those of about 10%.", "The remaining notes are on the crystal's structure and ground state.", "In r²SCAN+rVV10, a gap as narrow as this crystal's is often half the real one, or less."]}, "run_times": {"this_property": ["r²SCAN+rVV10 single point with electric field gradients (16 atoms, 192 k-points, spin-polarised): 65 s on 16 vCPUs (Intel Xeon).", "r²SCAN+rVV10 single point (16 atoms, 192 k-points, spin-polarised): 48 s on 16 vCPUs (AMD EPYC).", "Together these used 30 vCPU-minutes."]}}